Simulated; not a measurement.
{"formula": "YCu4Co3O12", "space_group": "Im-3", "property": "orbital make-up of the electronic states", "method": {"name": "r²SCAN+U (U = 2.3 eV on Co), with Löwdin's projections of the states", "program": "our DFT code", "known_error": "In our tests on eleven compounds of Cr to Ni, VASP's U, which acts on other orbitals than our DFT code's, gave the d states 1 to 9 points more of the valence edge, in one made the lowest empty state another band's, and moved the d states' centre up by up to 0.4 eV and the anion's p down by up to 0.6 in the five where those were compared, while another choice of orbitals often changes a share by 10 to 60% of itself."}, "notes": ["Our DFT code projects the states on free atoms' orbitals, made orthogonal by Löwdin's method, and our own script averages over energy, so counts and shares are approximate.", "A shell's centre is the mean energy of the middle 80% of its filled states, over all its element's atoms, and its marks are the means around their 10% and 90% points. Its count includes its share of the bonds, so a formally empty shell has one too.", "What a shell has below the lowest energy that is counted, as in the 2s bands of N, O and F, is left out, so its count can be short.", "Energies are from the valence-band top, and states are counted down to −12 eV. A shell may have gaps between its marks, so its centre is a mean and needn't be a level. Weight in a distant band can pull a mark far out, and the centre too.", "The U lowers the filled states of the shell that it acts on and raises the empty ones, so these figures depend on its size.", "The shares of the highest filled and the lowest empty state are means over any states that are degenerate with them. Those within 0.3 eV can differ, since a flatter band nearby can outweigh that state.", "The rest of the states lies in shells that aren't named, such as most elements' outer s, or in no orbital, as between the atoms. Most metals' empty p shells aren't projected on, so their neighbours' counts and shares take in part of that weight.", "The d shell of Y is wide enough to take in part of the neighbours' states, so its weight in the filled states can be too high.", "The remaining notes are on the crystal's structure and ground state.", "r²SCAN binds monovalent Cu in oxides too weakly against divalent Cu and the metal, by about 0.1 eV for each Cu atom in our test against measurement. So it makes Cu₂O unstable against CuO and Cu, though the real one is stable.", "r²SCAN+U can choose the wrong magnetic order, or give one to a crystal that really has none."], "caution": "The crystal's structure or ground state is in some doubt; see the notes after the results.", "structure": {"cell": {"a": 7.244}, "sites": [["Y", "2a", 0, 0, 0], ["Cu", "8c", 0.25, 0.25, 0.25], ["Co", "6b", 0, 0.5, 0.5], ["O", "24g", 0, 0.1719, 0.3088]], "relaxed_in": "r²SCAN+U (U = 2.3 eV on Co)", "starting_structure": "a calculated one from the Alexandria database"}, "values": {"filled_shells": {"Y 4d": {"electrons_per_atom": 1.1, "centre_eV": -3.6, "lower_mark_eV": -6.5, "upper_mark_eV": -1.1}, "Cu 3d": {"electrons_per_atom": 8.9, "centre_eV": -3.72, "lower_mark_eV": -6.1, "upper_mark_eV": -1.4}, "Co 3d": {"electrons_per_atom": 7.0, "centre_eV": -3.53, "lower_mark_eV": -6.2, "upper_mark_eV": -1.4}, "O 2p": {"electrons_per_atom": 5.0, "centre_eV": -3.47, "lower_mark_eV": -6.3, "upper_mark_eV": -0.8}}, "shares_within_0.3_eV_of_the_valence_band_top_percent": {"O 2p": 62, "Cu 3d": 23, "Co 3d": 11, "the rest": 3}, "shares_within_0.3_eV_of_the_conduction_band_bottom_percent": {"O 2p": 42, "Cu 3d": 40, "Co 3d": 11, "Y 4d": 1, "the rest": 7}, "shares_of_the_highest_filled_state_percent": {"O 2p": 64, "Cu 3d": 21, "Co 3d": 11, "the rest": 3}, "shares_of_the_lowest_empty_state_percent": {"Cu 3d": 45, "O 2p": 36, "Co 3d": 10, "Y 4d": 1, "the rest": 8}}, "ground_state": {"method": "r²SCAN+U", "program": "our DFT code", "energy_above_hull_meV_per_atom": 86, "magnetic_order": "antiferromagnetic"}, "notes_on_the_results": {"notes": ["The remaining notes are on the crystal's structure and ground state.", "One compound that might be among its lowest competing phases, Cu₅Co₁₉O₃₂ (structure by analogy, space group R3m, with 56 atoms in its primitive cell), went uncalculated, so the energy above the hull may be too low.", "The electrons with a U may settle in several states, and this is the lowest that a search found in this cell.", "The crystal has moments on Cu, which has no U, and in our tests on such compounds the gap in r²SCAN+U was typically a third of HSE06's."]}, "run_times": {"this_property": ["Our DFT code, r²SCAN+U single point with density of states (40 atoms, 4×4×4 k-mesh, 8×8×8 k-mesh for the density of states, spin-polarised): 12 min on 16 vCPUs (Intel Xeon)."]}}